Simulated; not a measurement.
{"formula": "BiZr2Se6", "space_group": "C2/m", "property": "electric field gradients and quadrupole couplings", "method": {"name": "r²SCAN+rVV10", "program": "dft", "known_error": "In our tests on 74 crystals, 83 quadrupole couplings of various elements lay typically 10% from the measured ones, and within 25% four times in five, though small ones can be far off."}, "notes": ["The gradients are for atoms at rest. Vzz is the tensor's principal value of largest size. A coupling is the size of eQVzz/h, for the isotope's tabulated quadrupole moment Q (Stone, IAEA, INDC(NDS)-0833, 2021, and for Bi arXiv:2503.19488). A site's number counts its element's sites in the structure's order. The gradients are calculated with harder PAW data than usual, which can change the gradients at elements other than Bi by about a tenth.", "Spin–orbit coupling is left out, which can move the gradients at and beside Bi. In our tests it moved some heavy elements' by next to nothing, and Bi's in Bi₂Se₃ by over half."], "caution": "Some of these results are doubtful; see the notes after them.", "structure": {"cell": {"a": 17.435, "b": 3.827, "c": 7.381, "beta": 100.72}, "sites": [["Zr", "4i", 0.3307, 0, 0.6613], ["Bi", "2a", 0, 0, 0], ["Se", "4i", 0.1691, 0, 0.0853], ["Se", "4i", 0.173, 0, 0.599], ["Se", "4i", 0.4892, 0, 0.7056]], "relaxed_in": "r²SCAN+rVV10", "starting_structure": "a guess, made by putting other elements into a known structure and scaling its cell"}, "values": {"sites": {"Zr": {"Vzz_1e21_V_per_m2": 1.19, "asymmetry": 0.77, "isotope": "91Zr", "quadrupole_coupling_size_MHz": 5.07, "highest_NQR_line_MHz": 1.39}, "Bi": {"Vzz_1e21_V_per_m2": 15.7, "asymmetry": 0.64, "Vzz_axis": "at 69° to its shortest bond (to Se)", "isotope": "209Bi", "quadrupole_coupling_size_MHz": 160, "highest_NQR_line_MHz": 25.8}, "Se1": {"Vzz_1e21_V_per_m2": 11.4, "asymmetry": 0.25}, "Se2": {"Vzz_1e21_V_per_m2": 4.4, "asymmetry": 0.38}, "Se3": {"Vzz_1e21_V_per_m2": 23.5, "asymmetry": 0.88}}}, "ground_state": {"method": "r²SCAN+rVV10", "program": "dft", "energy_above_hull_meV_per_atom": 100, "magnetic_order": "none"}, "notes_on_the_results": {"notes": ["By Löwdin's projections, Bi's p orbital along the axis of Vzz holds 0.75 electrons, and the two across it 0.80 each on average. These counts move charge from anions to cations, so they compare only between sites with like neighbours, and to about 0.03 electron. In our tests an imbalance of under 0.2 electron followed the gradient poorly.", "At Zr, Se1, Se2 and Se3, a coarser mesh of k-points may change the gradient by up to a quarter, or by 0.04 × 10²¹ V/m² where it is small.", "Where the asymmetry is near 1, Vzz's sign and axis say little."]}, "run_times": {"this_property": ["r²SCAN+rVV10 single point with electric field gradients, 2 runs (9 atoms, 800 eV cutoff): 57 s (756 k-points) and 98 s (1,728 k-points) on 16 vCPUs (AMD EPYC).", "r²SCAN+rVV10 single point (9 atoms, 392 k-points): 19 s on 16 vCPUs (AMD EPYC).", "Together these used 46 vCPU-minutes."]}}